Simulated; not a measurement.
{"formula": "C10H6OS2", "space_group": "P2_12_12_1", "property": "refractive index and optical absorption", "method": {"name": "r²SCAN+rVV10 by independent particles, moved to HSE06's gap, without excitons, local fields, phonons or spin–orbit coupling", "program": "dft", "known_error": "In our tests on three crystals of molecules or rare-gas atoms the refractive index was 6 to 9% too high, partly because their relaxed cells are denser than the measured ones."}, "notes": ["Local fields, which are strong in a molecule or a molecular ion, would lower the index most along its bonds, and can halve the birefringence, though they hardly changed a carbonate's.", "The onsets rest on HSE06's gap, which is too narrow in such crystals, and leave out excitons, which lower a real edge and so take back much of that error, or reverse it. In our two tests, that gap lay 0.3 and 0.4 eV above the measured edge of absorption.", "Coordinates of k are in the reciprocal axes of the conventional cell.", "The remaining notes are on the crystal's structure and ground state.", "In a crystal of molecules, the gap in r²SCAN+rVV10 was typically 35 to 45% narrower than by G₀W₀ in our tests."], "structure": {"cell": {"a": 5.674, "b": 9.324, "c": 16.61}, "sites": [["C", "4a", -0.0016, 0.082, 0.4238], ["C", "4a", 0.0527, 0.2295, 0.8832], ["C", "4a", 0.0615, 0.4663, 0.0254], ["C", "4a", 0.06, 0.651, 0.679], ["C", "4a", 0.0801, 0.349, 0.2512], ["C", "4a", 0.1046, 0.9422, 0.5338], ["C", "4a", 0.1084, 0.8321, 0.5935], ["C", "4a", 0.2017, 0.4599, 0.2862], ["C", "4a", 0.2071, 0.1463, 0.4449], ["C", "4a", 0.2197, 0.2885, 0.1902], ["H", "4a", 0.095, 0.8157, 0.2313], ["H", "4a", 0.1086, 0.6166, 0.1265], ["H", "4a", 0.1439, 0.5287, 0.3345], ["H", "4a", 0.2197, 0.4026, 0.0316], ["H", "4a", 0.2262, 0.2143, 0.9084], ["H", "4a", 0.2061, 0.7634, 0.9169], ["O", "4a", 0.186, 0.1788, 0.1378], ["S", "4a", 0.0219, 0.5114, 0.7449], ["S", "4a", 0.1688, 0.9345, 0.0272]], "relaxed_in": "r²SCAN+rVV10", "starting_structure": "a measured one from the Crystallography Open Database"}, "values": {"refractive_index_at_long_wavelengths": 1.99, "electronic_permittivity": 3.96, "refractive_index_at_589_nm": 2.15, "refractive_index_at_589_nm_by_polarisation": {"along a": 1.96, "along b": 2.24, "along c": 2.22}, "birefringence_at_long_wavelengths": 0.144, "birefringence_at_589_nm": 0.283, "abbe_number": 6.3, "onset_of_direct_absorption_at_1_per_μm_eV": 3.23, "onset_above_band_gap_eV": 0.0, "onset_of_direct_absorption_at_10_per_μm_eV": 3.23, "direct_absorption_at_589_nm_per_μm": 0, "efficiency_of_an_ideal_solar_cell_0.5_μm_thick_by_direct_absorption_percent": 2.5}, "ground_state": {"method": "r²SCAN+rVV10", "program": "dft", "energy_above_hull_meV_per_atom": 268, "magnetic_order": "none"}, "notes_on_the_results": {"notes": ["Every transition is moved up by 0.62 eV, which makes the least direct gap 3.23 eV, as in HSE06. That is also its band gap.", "The transition across r²SCAN+rVV10's least direct gap, at a point near k = (0.4, 0.03, 0.08), is weak: its Kane energy 2|p|²/m is 0.90 eV, as a mean over polarisations (0.02 along a, 0.10 along b and 2.6 along c). That is summed over the 2 transitions within about 0.03 eV of the lowest. The first transition at that point whose mean Kane energy is 1 eV or more lies 0.10 eV higher. But absorption is strong just above that gap, so the transition across the least direct gap doesn't describe the edge.", "The polarisations' onsets lie close together: their spread, from where one reaches 1 per μm to where all do, is 0.03 eV.", "Up to 10 eV, the mean ε₂, smoothed by 0.1 eV, has 6 peaks, of which the lowest in energy and the most prominent are 12 at 3.4 eV, 2.4 at 4.7 eV, 2.6 at 8.2 eV and 2.8 at 9.0 eV."]}, "run_times": {"this_property": ["HSE06 single point with band energies (76 atoms, 8 k-points, bands at 7 k-points): 2.4 min on 32 vCPUs (Intel Xeon).", "r²SCAN+rVV10 single point with independent-particle optics (76 atoms, 24 k-points, 12-point k-mesh for the optics, 328 bands, k·p interpolation between the k-points): 99 s on 16 vCPUs (Intel Xeon).", "r²SCAN+rVV10 single point with independent-particle optics (76 atoms, 24 k-points, 1 k-point for the optics, 111 empty bands): 84 s on 16 vCPUs (Intel Xeon).", "Together these used 2.1 vCPU-hours."]}}